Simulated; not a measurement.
{"formula": "TiPd", "space_group": "Pmma", "property": "surface energy and work function", "of": {"face": "(0 0 1)", "termination": "Pd, with Ti at 0.60 Å beneath it as cut"}, "method": {"name": "r²SCAN on a slab", "program": "dft", "known_error": "In our r²SCAN tests on four faces of Fe and Ni, work functions were 0.25 to 1.0 eV too low, and Fe's mean surface energy matched measurement; other magnets' are untested."}, "notes": ["The slab was started in the crystal's magnetic order, and no other was tried at the face.", "The surface stress is rough: in our test on one face of a metal, it went from 0.8 to 1.9 N/m with the mesh and the thickness.", "The moments are sizes, for each element's outermost atoms, however deep those lie. Each is within a sphere whose radius is about 0.4 of its atom's shortest bond, so a change in that bond at the face changes the value by that alone.", "The cut breaks 31.3 Ti–Pd (2.77 Å) and 15.6 Pd–Pd (2.87 Å) bonds per nm², for the two new faces together.", "The slab is bare and stoichiometric. A learned potential (PET-OMat) chose its cut and starting positions, from which r²SCAN relaxed it. A reconstruction may have been missed, and no other thickness was tried.", "The remaining notes are on the crystal's structure and ground state.", "A real form can lie above another if it is made at high pressure or temperature. DFT can also misrank two forms, as r²SCAN puts rutile above anatase, and hcp Co above bcc.", "r²SCAN can give a metal moments that are too large, or that the real one lacks, and can choose the wrong order."], "caution": "The crystal's structure or ground state is in some doubt; see the notes after the results.", "values": {"surface_energy_J_per_m2": 1.68, "work_function_eV": 4.41, "tensile_surface_stress_averaged_over_directions_N_per_m": 0.7, "outer_atoms_move_out_from_slab_middle_A": {"Pd": -0.1}, "moment_within_spheres_of_topmost_atoms_μB": {"Ti": 1.15}, "their_moment_within_spheres_in_the_crystal_μB": {"Ti": 0.7}}, "structure": {"cell": {"a": 4.508, "b": 2.837, "c": 4.856}, "sites": [["Ti", "2e", 0.25, 0, 0.1934], ["Pd", "2f", 0.25, 0.5, 0.6822]], "relaxed_in": "r²SCAN", "starting_structure": "a calculated one from the Materials Project", "slab": {"atoms": 16, "thickness_A": 19.4, "surface_cell": {"a": 2.84, "b": 4.51, "gamma": 90.0}}}, "ground_state": {"method": "r²SCAN", "program": "dft", "energy_above_hull_meV_per_atom": 6, "magnetic_order": "antiferromagnetic", "kind_of_order_is_decided_in_this_method": false}, "notes_on_the_results": {"notes": ["Another cut of this face gives 1.81 J/m².", "The remaining notes are on the crystal's structure and ground state.", "The crystal lies 6 meV per atom above another structure of this formula, one built by analogy in space group P31m.", "The magnetic order is undecided, since the lowest states are too close to rank with confidence."]}, "run_times": {"this_property": ["The learned potential PET-OMat, first guess at the structure, which DFT may not use (8 atoms): 10 s on 4 vCPUs (AMD EPYC).", "The learned potential PET-OMat, screening and relaxations of candidate slabs, 3 runs (at most 96 atoms): from 23 s (1 face) to 89 s (12 faces) on 16 vCPUs (Intel Xeon), summing to 2.5 min.", "r²SCAN relaxation in a fixed cell, 5 runs (spin-polarised, cell with vacuum): from 2.1 min (16 atoms, 104 k-points, 4 steps) to 20 min (32 atoms, 39 k-points, 4 steps) on 16 vCPUs (AMD EPYC), summing to 42 min.", "r²SCAN single point, 8 runs (spin-polarised): from 21 s (8 atoms, 1,680 k-points) to 21 min (32 atoms, 100 k-points, cell with vacuum) on 16 vCPUs (AMD EPYC), summing to 34 min.", "Together these used 21 vCPU-hours.", "These runs were for 5 cuts of its faces together."]}}